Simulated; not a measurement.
{"formula": "DyAgPb", "space_group": "P6_3mc", "property": "vacancy", "of": {"defect": "Ag vacancy", "charge": 0}, "method": {"name": "r²SCAN supercell, relaxed in a fixed cell", "program": "our DFT code", "known_error": "In 25 pure metals the vacancy's energy was 0.3 eV from the measured one on average and up to 1.1 eV off; no alloy or metallic compound was checked, and of magnetic compounds only two oxides, whose O vacancies were 0.3 and 0.9 eV too high."}, "notes": ["It is in a supercell of 48 atoms that repeats every 9.5 Å.", "The 4f electrons of Dy are held in the core, so their moments are left out, and their number can't change beside a vacancy.", "In the compound the chemical potential of Ag is at most its element's, and wherever it is lower, the vacancy costs less by as much.", "The values leave out spin–orbit coupling.", "The remaining notes are on the crystal's structure and ground state.", "Dy is calculated as trivalent, with its 4f electrons held in the core, so their moment and levels are left out. Its PAW file is pslibrary's, regenerated with an added f projector that was set by agreement with VASP.", "The ground state's values with spin–orbit coupling are our DFT code's without it, plus the changes that VASP finds in r²SCAN, since our DFT code can't add it with our PAW files that hold 4f electrons in the core."], "caution": "Some of these results are doubtful; see the notes after them.", "structure": {"cell": {"a": 4.764, "c": 7.505}, "sites": [["Dy", "2a", 0, 0, 0], ["Ag", "2b", "1/3", "2/3", 0.1803], ["Pb", "2b", "1/3", "2/3", 0.7806]], "relaxed_in": "r²SCAN", "starting_structure": "a calculated one from the Materials Project"}, "values": {"formation_energy_with_its_atom_put_in_its_element_eV": 0.49, "the_same_with_no_atom_moved_eV": 0.78, "element_as": "fcc Ag (space group Fm-3m)", "change_of_net_moment_without_4f_moments_muB": 0.0}, "ground_state": {"method": "r²SCAN", "program": "our DFT code", "energy_above_hull_meV_per_atom": 0, "magnetic_order_without_4f_moments": "none"}, "notes_on_the_results": {"notes": ["The energy with no atom moved is rough, since it adds the gain by relaxing as found on the relaxation's coarser k-points.", "Relaxing moves the nearest atoms: 4 Pb by 0.04 to 0.18 Å inwards; 3 Dy by 0.09 Å inwards.", "The final run's finer k-points lowered the vacancy's energy by 0.09 eV, which is included. A learned potential (PET-OMat) gave DFT its first guess, and found no other low minimum by pushing the atoms around this vacancy.", "The remaining notes are on the crystal's structure and ground state.", "Learned potentials relaxed some other structures of this formula and put them higher, and DFT didn't calculate them, so one may still be lower."]}, "run_times": {"this_property": ["The learned potential PET-OMat, relaxations of a supercell with a vacancy (47 atoms, 1 defect position): 28 s on 16 vCPUs (AMD EPYC).", "Our DFT code, r²SCAN relaxation in a fixed cell, 2 runs (18 k-points, 4 steps): 35 s (48 atoms) and 44 s (47 atoms) on 16 vCPUs (AMD EPYC).", "Our DFT code, r²SCAN single point, 4 runs (47 atoms): from 39 s (18 k-points) to 1.7 min (144 k-points) on 16 vCPUs (AMD EPYC), summing to 4.5 min.", "Our DFT code, r²SCAN single point, 2 runs (6 atoms): 9 s (144 k-points) and 22 s (1,152 k-points) on 4 vCPUs (AMD EPYC).", "Together these used 1.7 vCPU-hours.", "Its runs, timed or not, include those on the perfect crystal, but not any shared ones behind its element's energy."]}}